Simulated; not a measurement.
{"formula": "Rb2Hg2SnBr8", "space_group": "C2/m", "property": "Bader charges", "method": {"name": "r²SCAN+rVV10, with Bader's analysis of the density", "program": "our DFT code", "known_error": "In our tests on over 100 crystals, our DFT code's and VASP's mean charges of an element differed by 0.01 e in the median, and by about 0.3 e at most, in perchlorates, where our DFT code's match a calculation with all the electrons."}, "notes": ["Sites are numbered by element in the order of the structure's list, and are given only where an element's atoms differ by 0.05 e or more.", "A Bader charge is not an oxidation state: in a salt it's usually smaller, and in an alloy it also counts how the atoms share the space.", "Our own script averages the atoms' charges, and gives any maximum of the density on a bond between two like atoms of a non-metal or metalloid to those atoms.", "The values leave out spin–orbit coupling.", "The remaining notes are on the crystal's structure and ground state.", "The gap of a halide in r²SCAN+rVV10 is typically 25 to 35% too narrow, by our tests."], "caution": "The crystal's structure or ground state is in some doubt; see the notes after the results.", "values": {"mean_charges_e": {"Rb": 0.86, "Hg": 0.7, "Sn": 1.16, "Br": -0.53}, "charges_of_unlike_sites_e": {"Br1": -0.4, "Br2": -0.42, "Br3": -0.66}, "mean_basin_volumes_Å3": {"Rb": 28.4, "Hg": 25.5, "Sn": 23.7, "Br": 37.9}}, "structure": {"cell": {"a": 12.003, "b": 7.66, "c": 9.76, "beta": 104.41}, "sites": [["Rb", "4i", 0.4112, 0, 0.1713], ["Hg", "4i", 0.1468, 0, 0.3815], ["Sn", "2a", 0, 0, 0], ["Br", "4i", 0.0676, 0, 0.7056], ["Br", "4i", 0.3534, 0, 0.502], ["Br", "8j", 0.1619, 0.2586, 0.1483]], "relaxed_in": "r²SCAN+rVV10", "starting_structure": "a calculated one, made by putting other elements into a structure from the Materials Project or the Crystallography Open Database and relaxing it with the learned potential PET-OMat"}, "ground_state": {"method": "r²SCAN+rVV10", "program": "our DFT code", "energy_above_hull_meV_per_atom": 83, "magnetic_order": "none"}, "notes_on_the_results": {"notes": ["The remaining notes are on the crystal's structure and ground state.", "The crystal's relaxation moved far from the starting structure."]}, "run_times": {"this_property": ["Our DFT code, r²SCAN+rVV10 single point with Bader charges (13 atoms, 96 k-points): 7 s on 16 vCPUs (AMD EPYC)."]}}